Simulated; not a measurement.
{"formula": "Sb2O5", "space_group": "Cmcm", "property": "spin–orbit splittings at the band edges", "method": {"name": "r²SCAN with spin–orbit coupling", "program": "dft", "known_error": "In our tests on 11 semiconductors with no atom heavier than tellurium, r²SCAN's split-off energies were typically 5% under the measured ones (in Carrier and Wei, arXiv:cond-mat/0403409), while its gaps are usually too narrow, and its spin splittings have had only one test against measurement (Sakano et al., arXiv:1205.3005)."}, "notes": ["The bands, and so the gap, were made self-consistent with spin–orbit coupling, with no atom moved.", "The crystal has an inversion, which with time reversal keeps every level twofold, so no band's spins are split.", "Coordinates of k are in the reciprocal axes of the conventional cell.", "The remaining notes are on the crystal's structure and ground state.", "The gap in r²SCAN is typically 20 to 30% too narrow, by our tests."], "caution": "The crystal's structure or ground state is in some doubt; see the notes after the results.", "structure": {"cell": {"a": 3.934, "b": 10.079, "c": 9.686}, "sites": [["Sb", "8f", 0, 0.1349, 0.0648], ["O", "4c", 0, 0.2064, 0.25], ["O", "8f", 0, 0.0501, 0.6189], ["O", "8f", 0, 0.3164, 0.5367]], "relaxed_in": "r²SCAN", "starting_structure": "a calculated one from the Materials Project"}, "values": {"r²SCAN_gap_without_the_coupling_eV": 1.13, "r²SCAN_gap_with_the_coupling_eV": 1.14, "valence_top_at": "near k = (0.56, 0, 0)", "conduction_bottom_at": "Γ", "valence_spin_splitting_meV": 0, "valence_spin_splitting_coefficient_α_eV_Å": 0, "conduction_spin_splitting_meV": 0, "conduction_spin_splitting_coefficient_α_eV_Å": 0}, "measured": ["Measured on Sb2O5 (phase not stated): band gap 3.0 eV (anodic passive film on the metal)."], "ground_state": {"method": "r²SCAN", "program": "dft", "energy_above_hull_meV_per_atom": 88, "magnetic_order": "none"}, "notes_on_the_results": {"notes": ["Without the coupling, neither edge is a threefold level that lies clear of the other bands, so no split-off energy is given.", "The remaining notes are on the crystal's structure and ground state.", "The crystal lies 88 meV per atom above another structure of this formula, a measured one (COD 9011205) in space group C2/c."]}, "run_times": {"this_property": ["r²SCAN+SOC single point with band energies (14 atoms, 48 k-points, with a search for the band edges over many further k-points): 8 s on 16 vCPUs (AMD EPYC)."]}}